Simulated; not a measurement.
{"formula": "HfVCr", "space_group": "Imma", "property": "optical response and colour of a metal", "method": {"name": "r²SCAN", "program": "dft", "known_error": "In our tests on 21 metals, its reflectance near 633 nm missed the measured one by 4 percentage points in the median, but by 19 to 28 in copper, TiN and AuAl₂, and in an earlier test by 38 in VN."}, "notes": ["The spectrum is that of independent particles, without local fields or spin–orbit coupling. The free electrons' damping isn't calculated, but taken as 0.1 eV. The transitions between bands are smeared by 0.1 eV, and their lifetimes, which would smooth peaks and dips, are left out.", "A reflectance is a flat surface's at normal incidence, and the colour is that of its mirror reflection in daylight. They and ε are means over polarisations. The film is free-standing and has that mean ε, and the sunlight is AM1.5G. The sphere is far smaller than the wavelength, and a value for a range is a mean over photon energy.", "These are the figures of the magnetic order that is given, and can change much with that order. The plasma energy and colour can be far off if the moments are false. Its magnetic order, with its orbitals, has less symmetry than the structure, and so adds to any difference between polarisations. Domains, or warmth, would average that part out.", "The lowest plasmon is taken as the first energy at which ε₁ rises through zero with an ε₂ under 2, or under 5 if that zero is sharp. The strongest peak of energy loss can lie far higher. Over 8 eV ε₁ often grazes zero, so the plasmon can be many eV wide, and another zero could have counted. Its energy hasn't been tested against measurement.", "The remaining notes are on the crystal's structure and ground state.", "r²SCAN puts the magnetic metals Cr, Fe and Co too low in energy beside many of their compounds, so one that has been made can seem unstable, most of all where that element is among its competing phases.", "r²SCAN can give a metal moments that are too large, or that the real one lacks, and can choose the wrong order."], "caution": "The crystal's structure or ground state is in some doubt; see the notes after the results.", "structure": {"cell": {"a": 5.069, "b": 5.143, "c": 7.354}, "sites": [["Hf", "4e", 0, 0.25, 0.6259], ["V", "4a", 0, 0, 0], ["Cr", "4c", 0.25, 0.25, 0.25]], "relaxed_in": "r²SCAN", "starting_structure": "a calculated one from the Open Quantum Materials Database"}, "values": {"unscreened_plasma_energy_of_free_electrons_eV": 3.07, "polarisation_of_plasmon_and_onset": "none, as they are those of the mean ε", "lowest_plasmon_eV": 9.07, "interband_onset_eV": null, "reflectance_percent": {"450 nm": 56, "550 nm": 61, "633 nm": 66, "650 nm": 66}, "permittivity_at_633_nm": {"ε1": -7.4, "ε2": 34}, "interband_ε2": {"0.5 eV": 69, "0.75 eV": 37, "1 eV": 33, "1.25 eV": 39, "1.5 eV": 39, "2 eV": 31, "3 eV": 18, "5 eV": 7.8}, "plasmonic_quality_−ε1/ε2_at_633_nm": 0.22, "colour_CIELAB": {"L*": 82, "a*": 2, "b*": 5, "C*": 5}, "sunlight_absorbed_by_an_opaque_piece_percent": 39, "daylight_through_a_10_nm_film_percent": 17, "width_of_hyperbolic_range_eV": null, "absorption_of_a_small_sphere_in_water_um2_per_um3": {"400 to 700 nm": 12, "700 to 1350 nm": 3.3}, "mean_interband_ε2_from_800_to_2500_nm": 40}, "ground_state": {"method": "r²SCAN", "program": "dft", "energy_above_hull_meV_per_atom": 32, "magnetic_order": "antiferromagnetic"}, "notes_on_the_results": {"notes": ["The free electrons' plasma energy is 3.07 eV (3.0 along a, 3.2 along b and 3.0 along c). The mean ε₁ first rises through zero at 0.81 eV, but with an ε₂ of 36 that is too damped to count as a plasmon. The lowest zero that is sharp, or has little loss, is the plasmon at 9.07 eV.", "Up to 8 eV, the mean ε₂ of the transitions between bands has a local peak of 41 at 1.7 eV. It is already over 1 at 0.3 eV, the lowest energy that is looked at, so no onset is given. A clear window, in which it stays under 1 just above the plasmon, is looked for only where the plasmon lies under 5 eV.", "At 633 nm, depending on the polarisation, it reflects 65% along a, 68% along b and 65% along c, a contrast of 3 points.", "The absorption of a small sphere of it in water has no strong, clear peak between 0.5 and 5 eV, but rises to 68 μm² per μm³ by 5 eV. The sphere's plasmon needs ε₁ near −3.5 and a small ε₂.", "From 0.75 eV to 0.89 eV, ε₁ is negative for one polarisation and positive for another, and that is the widest of several such stretches. But to count as hyperbolic it has to be larger in size than ε₂ in both, and no such range is 0.05 eV wide. Within that stretch it comes nearest at 0.82 eV, where ε is −6.3 + 35i along a, 1.8 + 35i along b and 6.3 + 36i along c.", "The order of its spins splits polarisations that the structure makes alike, so its contrast between polarisations and any hyperbolic range may owe something to that order, and aren't given as values.", "The remaining notes are on the crystal's structure and ground state.", "In its magnetic order, a distortion strains the crystal by up to 0.5%, which is averaged out in the structure that is given."]}, "run_times": {"this_property": ["r²SCAN single point with independent-particle optics (6 atoms, 10×10×10 k-mesh, 114 bands, k·p interpolation between the k-points, spin-polarised): 2.7 min on 16 vCPUs (AMD EPYC)."]}}